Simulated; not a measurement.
{"formula": "Au2NpBr6", "space_group": "C2/c", "property": "Bader charges", "method": {"name": "r²SCAN+rVV10, with Bader's analysis of the density", "program": "our DFT code", "known_error": "In our tests on over 100 crystals, our DFT code's and VASP's mean charges of an element differed by 0.01 e in the median, and by about 0.3 e at most, in perchlorates, where our DFT code's match a calculation with all the electrons."}, "notes": ["Sites are numbered by element in the order of the structure's list, and are given only where an element's atoms differ by 0.05 e or more.", "A Bader charge is not an oxidation state: in a salt it's usually smaller, and in an alloy it also counts how the atoms share the space.", "Our own script averages the atoms' charges, and gives any maximum of the density on a bond between two like atoms of a non-metal or metalloid to those atoms.", "The values leave out spin–orbit coupling.", "The remaining notes are on the crystal's structure and ground state.", "A partly filled 5f shell has several states in r²SCAN, and a calculation can end in one that is up to 0.1 eV per atom above the lowest, with another gap and another ranking of the magnetic orders.", "The ground state's moments on neptunium are the spins alone, without the orbital moments that spin–orbit coupling brings. The real moments on neptunium, and their order, may be quite different, or they may vanish.", "r²SCAN puts the filled 5f levels of neptunium too high and the empty ones too low, so the real gap may be much wider than r²SCAN's, as it was by 1.5 to 2 eV in our tests of three dioxides.", "r²SCAN+rVV10 can choose the wrong magnetic order, or give one to a crystal that really has none."], "caution": "The crystal's structure or ground state is in some doubt; see the notes after the results.", "values": {"mean_charges_e": {"Au": 0.22, "Np": 2.11, "Br": -0.43}, "charges_of_unlike_sites_e": {"Br1": -0.55, "Br2": -0.21, "Br3": -0.51}, "mean_basin_volumes_Å3": {"Au": 27.8, "Np": 19.8, "Br": 35.3}}, "structure": {"cell": {"a": 13.136, "b": 12.826, "c": 6.894, "beta": 98.01}, "sites": [["Au", "8f", 0.1118, 0.002, 0.333], ["Np", "4e", 0, 0.4026, 0.25], ["Br", "8f", 0.1212, 0.4318, 0.6195], ["Br", "8f", 0.124, 0.1329, 0.59], ["Br", "8f", 0.1258, 0.2673, 0.1156]], "relaxed_in": "r²SCAN+rVV10", "starting_structure": "a calculated one from the Alexandria database"}, "ground_state": {"method": "r²SCAN+rVV10", "program": "our DFT code", "energy_above_hull_meV_per_atom": 57, "magnetic_order": "ferromagnetic", "kind_of_order_is_decided_in_this_method": false}, "notes_on_the_results": {"notes": ["The remaining notes are on the crystal's structure and ground state.", "The crystal's relaxation moved far from the starting structure.", "The magnetic order is undecided, since the lowest states are too close to rank with confidence.", "The magnetic order is in doubt, since the runs that ranked the orders may have filled the orbitals differently."]}, "run_times": {"this_property": ["Our DFT code, r²SCAN+rVV10 single point with Bader charges (18 atoms, 75 k-points, spin-polarised): 2.8 min on 16 vCPUs (Intel Xeon)."]}}